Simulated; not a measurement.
{"series": "The resistance of grain boundaries in Mo (bcc): symmetric tilt about [001]", "what_changes": "the tilt angle, which is 0° on (100). A member keeps its usual name, which may be another description of the same boundary.", "about": "These values are gathered from the members' own records, and the series may have further members that aren't given here. A pair of members is compared in the methods that have both. The methods disagree on it if two put it in opposite orders, each by more than any stated margin, and it's otherwise too close to tell if one is within that margin. Signs are counted likewise. A percentage is null where the mean size is within the margin. Agreement between methods doesn't show that they're right.", "quantities": [{"quantity": "the specific resistance at 300 K, in fΩ m²", "methods_and_checks": ["Landauer transmission from plane-wave DFT, in r²SCAN, PBEsol and LAK (the meta-GGA of Lebeda, Aschebrock and Kümmel), across one flat, ordered boundary that r²SCAN relaxed from potentials' proposals. The resistance leaves out the perfect crystals' ballistic one. This method missed its lab check. As a share of what measured polycrystals show for each boundary crossed, which is itself uncertain by up to twofold, the median resistance of clean coincidence boundaries was about 90% in Al, 20% in Cu and 20% in Ni. Against less certain measurements it was about 50% in Au and 80% in Mo. Aluminium's coherent twin resisted 9 times as much as in its one measurement, in each of two programs. Earlier studies by this method missed too, as real boundaries in bulk metals resisted more than the calculated ones."], "members": [{"member": "Σ85 (13 1 0)[001] symmetric tilt boundary, at 8.8°", "note": "In the transmission's longer slab r²SCAN leaves a force of 0.15 eV/Å on a relaxed atom.", "r²SCAN": 0.286, "PBEsol": 0.272, "LAK": 0.303}, {"member": "Σ61 (11 1 0)[001] symmetric tilt boundary, at 10.4°", "note": "In r²SCAN: the program didn't reach its target for the k-points. In the transmission's longer slab r²SCAN leaves a force of 0.14 eV/Å on a relaxed atom.", "r²SCAN": 0.321, "PBEsol": 0.306, "LAK": 0.339}, {"member": "Σ41 (910)[001] symmetric tilt boundary, at 12.7°", "note": "The bicrystal in which it was searched was distorted even in its grains' middles, so thicker grains may have another form. In the transmission's longer slab r²SCAN leaves a force of 0.14 eV/Å on a relaxed atom.", "r²SCAN": 0.375, "PBEsol": 0.359, "LAK": 0.399}, {"member": "Σ25 (710)[001] symmetric tilt boundary, at 16.3°", "r²SCAN": 0.46, "PBEsol": 0.44, "LAK": 0.487}, {"member": "Σ37 (610)[001] symmetric tilt boundary, at 18.9°", "r²SCAN": 0.508, "PBEsol": 0.488, "LAK": 0.538}, {"member": "Σ13 (510)[001] symmetric tilt boundary, at 22.6°", "r²SCAN": 0.587, "PBEsol": 0.56, "LAK": 0.621}, {"member": "Σ89 (13 3 0)[001] symmetric tilt boundary, at 26.0°", "r²SCAN": 0.739, "PBEsol": 0.706, "LAK": 0.78}, {"member": "Σ17 (410)[001] symmetric tilt boundary, at 28.1°", "r²SCAN": 0.816, "PBEsol": 0.773, "LAK": 0.869}, {"member": "Σ65 (11 3 0)[001] symmetric tilt boundary, at 30.5°", "r²SCAN": 0.604, "PBEsol": 0.585, "LAK": 0.625}, {"member": "Σ5 (310)[001] symmetric tilt boundary, at 36.9°", "r²SCAN": 0.666, "PBEsol": 0.636, "LAK": 0.703}, {"member": "Σ29 (520)[001] symmetric tilt boundary, at 43.6°", "r²SCAN": 1.03, "PBEsol": 0.978, "LAK": 1.09}, {"member": "Σ29 (730)[001] symmetric tilt boundary, at 46.4°", "r²SCAN": 1.11, "PBEsol": 1.06, "LAK": 1.17}, {"member": "Σ73 (11 5 0)[001] symmetric tilt boundary, at 48.9°", "r²SCAN": 0.893, "PBEsol": 0.861, "LAK": 0.932}, {"member": "Σ5 (210)[001] symmetric tilt boundary, at 53.1°", "r²SCAN": 0.947, "PBEsol": 0.909, "LAK": 0.991}, {"member": "Σ53 (950)[001] symmetric tilt boundary, at 58.1°", "r²SCAN": 0.824, "PBEsol": 0.785, "LAK": 0.873}, {"member": "Σ17 (530)[001] symmetric tilt boundary, at 61.9°", "r²SCAN": 0.866, "PBEsol": 0.815, "LAK": 0.942}, {"member": "Σ85 (11 7 0)[001] symmetric tilt boundary, at 64.9°", "r²SCAN": 0.79, "PBEsol": 0.751, "LAK": 0.838}, {"member": "Σ13 (320)[001] symmetric tilt boundary, at 67.4°", "r²SCAN": 0.676, "PBEsol": 0.644, "LAK": 0.724}, {"member": "Σ37 (750)[001] symmetric tilt boundary, at 71.1°", "r²SCAN": 0.64, "PBEsol": 0.605, "LAK": 0.692}, {"member": "Σ25 (430)[001] symmetric tilt boundary, at 73.7°", "r²SCAN": 0.568, "PBEsol": 0.542, "LAK": 0.607}, {"member": "Σ65 (970)[001] symmetric tilt boundary, at 75.8°", "r²SCAN": 0.559, "PBEsol": 0.53, "LAK": 0.602}, {"member": "Σ41 (540)[001] symmetric tilt boundary, at 77.3°", "r²SCAN": 0.514, "PBEsol": 0.486, "LAK": 0.552}], "agreement": {"margin": 0.02, "all methods": {"on_each_member's_sign": {"agree": 22, "disagree": 0}, "on_each_pair's_order": {"agree": 220, "disagree": 0, "too_close_to_tell": 11}}, "PBEsol against r²SCAN": {"on_each_member's_sign": {"agree": 22, "disagree": 0}, "on_each_pair's_order": {"agree": 224, "disagree": 0, "too_close_to_tell": 7}, "mean_difference": -0.0313, "mean_absolute_difference_as_percent_of_the_mean_size": 4.7, "mean_absolute_difference_in_changes_between_members_as_percent_of_their_mean_size": 5.1}, "LAK against r²SCAN": {"on_each_member's_sign": {"agree": 22, "disagree": 0}, "on_each_pair's_order": {"agree": 221, "disagree": 0, "too_close_to_tell": 10}, "mean_difference": 0.0408, "mean_absolute_difference_as_percent_of_the_mean_size": 6.1, "mean_absolute_difference_in_changes_between_members_as_percent_of_their_mean_size": 6.5}}}]}